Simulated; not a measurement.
{"formula": "WMoSe2S2", "space_group": "P-6m2", "property": "point defect", "of": {"defect": "Nb on W's site"}, "method": {"name": "HSE06 supercell at one k-point, with the atoms held where r²SCAN+rVV10 left them after a search in PBEsol, and corrected for its size", "program": "VASP 6.6.1, with our DFT code for the band gap and the permittivities, and pydefect 0.10.1 for the correction"}, "notes": ["Charges from +1 to −1 were calculated, in a supercell of 54 atoms whose images lie 9.7 Å apart. There, at one mean-value k-point, away from Γ, VASP relaxed ten defect structures with PBEsol, and then, with r²SCAN+rVV10, the best at each charge that the defect held. A relaxation stops, often at its first step in the second functional, once it is predicted to gain under 4 meV more in the first or 8 meV in the second, and that gain is counted. One that runs out of steps may have up to 50 meV left. The size correction (after Kumagai and Oba) uses a static permittivity of 6.1 to 14.9 by axis.", "Where Nb has a partly filled d or f shell, its levels are less sure, since its structures and spins come from semilocal functionals, and a hybrid too can misplace such a shell.", "Each charge's spin was chosen at a k-point that splits degenerate levels, and in PBEsol unless another came close there, so a higher one may be the true one. Only the nearest neighbours are listed, so longer bonds may be left out.", "A shallow level's depth isn't the hybrid's own, since the model takes its mass and permittivity from the study in r²SCAN."], "caution": "Some of these results are doubtful; see the notes after them.", "values": {"host_band_gap_eV": 1.25, "stable_charges": [0, -1], "transition_levels": [{"charges": "0/-1", "above_valence_band_eV": 0.09, "below_conduction_band_eV": 1.17, "kind": "shallow acceptor"}]}, "structure": {"cell": {"a": 3.232, "c": 12.814}, "sites": [["W", "1a", 0, 0, 0], ["Mo", "1d", "1/3", "2/3", 0.5], ["Se", "2g", 0, 0, 0.3687], ["S", "2h", "1/3", "2/3", 0.1204]], "relaxed_in": "r²SCAN+rVV10", "starting_structure": "a calculated one from the Alexandria database"}, "ground_state": {"method": "r²SCAN+rVV10", "program": "our DFT code", "energy_above_hull_meV_per_atom": 13, "magnetic_order": "none"}, "notes_on_the_results": {"notes": ["VASP then ran HSE06 on two of the defect's structures and on the perfect cell, with the atoms held. Those are the states that were stable in r²SCAN or might become so, with any other spin that lay lowest in PBEsol but that neither of the two could hold, and the hybrid hasn't tested any other charge. The valence-band top is the perfect cell's highest level, moved by r²SCAN's step from its k-point to the true top, and the gap of 1.3 eV is HSE06's by our DFT code. These values leave out spin–orbit coupling, which narrows the ground state's gap by 0.04 eV.", "As the Fermi level rises through the gap, the defect's charge goes from 0 to −1. (0/−1) is shallow: no deeper state of its hole was found, and a hydrogen-like model with a calculated band mass of 0.78 free-electron masses binds it by roughly 0.086 eV. No positive state was found to be stable in the gap.", "Counting from the valence-band top, the study from r²SCAN+rVV10's energies, in the same gap, has (0/−1) shallow, about 0.086 eV from the valence-band top by a hydrogen-like model.", "At a charge of −1, it has 6 S at 2.47 Å, where W had 6 S at 2.42 Å.", "In HSE06 some of the charge is in a band at a charge of 0, so that state is left out.", "These further numbers aren't settled. A state at a charge of 0 isn't counted, since some of the charge is in a band. If it is counted, then by HSE06's own states, at 0 and −1, (0/−1) lies 0.26 eV above the valence-band top. The energy of so spread a hole depends on the cell. At its one k-point, the perfect crystal's highest filled level lies 0.29 eV below the valence-band top, and the hole gains up to 0.13 eV by exchange with itself.", "The remaining notes are on the crystal's structure and ground state.", "At its size, the gap in r²SCAN+rVV10 is typically 20 to 40% too narrow, by our tests, and can be under half the real one."], "on_the_method": {"known_error": "Only two deep acceptors' levels were checked, which were 0.06 and 0.13 eV deeper than measured."}}, "run_times": {"this_property": ["Our DFT code, r²SCAN single point, 2 runs (6 atoms): 3 s (98 k-points) and 6 s (432 k-points) on 4 vCPUs (AMD EPYC).", "Our DFT code, r²SCAN single point with band energies, 3 runs (6 atoms): from 6 s (300 k-points, bands at 12 k-points) to 20 s (300 k-points, bands at 124 k-points) on 4 vCPUs, summing to 35 s.", "Our DFT code, HSE06 single point with band energies (6 atoms, 243 k-points, bands at 2 k-points): 54 s on 16 vCPUs (Intel Xeon).", "Our DFT code, HSE06 single point (6 atoms, 243 k-points): 59 s on 16 vCPUs (AMD EPYC).", "Our DFT code, r²SCAN DFPT Γ-point phonons, permittivity and Born charges with their ground state (6 atoms, 300 k-points, further k-points of its own for the field's response): 19 s on 16 vCPUs (AMD EPYC).", "pydefect, finite-size charge corrections, 10 runs: 2 to 3 s each on 4 vCPUs, summing to 27 s.", "Its runs, timed or not, include those on the perfect crystal, and the semilocal search for the defect's structures."]}}